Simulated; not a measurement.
{"formula": "WFeB4", "space_group": "P-6m2", "property": "magnetocrystalline anisotropy and orbital moments", "method": {"name": "r²SCAN with spin–orbit coupling, in the projected form, by second variation, summed by tetrahedra", "program": "dft", "known_error": "On 20 ferromagnetic metals in our tests, given their measured structures and orders, it had the measured easy direction for 16 and the anisotropy constant within a factor of two for 10, but another order can reverse its sign. r²SCAN has no unique form for spins that can tilt. On 60 random magnets with small cells, in the DFT code but with smearing, older PAW data and coarser k-meshes, the spin–orbit part in its multicollinear form, which we trust less, differed from the projected form's by a median of 21%, and had the other sign for 6. In the projected form, second variation came within 10% of self-consistent runs for 56 of the 58 of those that had both."}, "notes": ["With so heavy an element, second variation can be a third off a self-consistent result.", "The anisotropy is for 0 K, and includes the dipolar energy. We haven't tested the orbital moments against measurements.", "An element's sites are numbered as they come in the structure.", "The remaining notes are on the crystal's structure and ground state.", "r²SCAN puts the magnetic metals Cr, Fe and Co too low in energy beside many of their compounds, so one that has been made can seem unstable, most of all where that element is among its competing phases.", "r²SCAN can give a metal moments that are too large, or that the real one lacks, and can choose the wrong order."], "structure": {"cell": {"a": 2.887, "c": 7.256}, "sites": [["W", "1a", 0, 0, 0], ["Fe", "1d", "1/3", "2/3", 0.5], ["B", "2g", 0, 0, 0.31], ["B", "2h", "1/3", "2/3", 0.2202]], "relaxed_in": "r²SCAN", "starting_structure": "a guess, made by putting other elements into another crystal's structure, and relaxing or resizing it with learned potentials"}, "values": {"anisotropy_constant_MJ_per_m3": 1.06, "anisotropy_energy_meV_per_magnetic_atom": 0.35, "easy_axis": "c", "direction_is_clear_of_the_k_point_error": true, "orbital_moments_μB": {"spins along c": {"Fe": -0.017, "B1": -0.002, "B2": -0.004}, "spins along a": {"Fe": 0.036, "B1": -0.001, "B2": 0.001}}}, "ground_state": {"method": "r²SCAN", "program": "dft", "energy_above_hull_meV_per_atom": 113, "magnetic_order": "antiferromagnetic"}, "notes_on_the_results": {"notes": ["In the calculated order, spins are parallel out to 5.77 Å, and opposed in all of the Fe–Fe pairs at 7.26 Å and in none at 7.64 Å. The real crystal's pattern can be another.", "Spin–orbit coupling is added to the collinear state by second variation. In r²SCAN the spin moments within atomic spheres are Fe ±1.58, B1 ±0.07 μB.", "The easy axis is c. Spins at right angles to it, along a, cost 0.347 meV per magnetic atom more, so K = 1.06 MJ/m³, to within about 0.07 from the k-points and how they are summed.", "In meV per magnetic atom, the energy along a less that along c is made of +0.349 from spin–orbit coupling in second variation with smearing, +0.039 from removing the smearing and −0.040 from the dipolar fields between the atoms (without a sample's shape). Half the change in each element's spin–orbit energy is W +0.325, Fe +0.038, B +0.001. That splits what two elements cause together equally between them, and would add up to the first part if second order were exact.", "Orbital moments are means over a site's atoms, projected on orthogonalised (Löwdin) atomic orbitals, in second variation, and positive where parallel to the atom's spin.", "The dipolar part is summed over the spin density of the run without spin–orbit coupling. It leaves out each atom's field on itself, taking an atom to be all the points that lie nearest to it. With touching spheres as the atoms, it would be −0.042 meV per magnetic atom, in place of −0.040.", "In its projected form, r²SCAN sees the spin density only along the direction that is being tested, so a tilt of the spins away from that direction has no exchange field.", "The finest k-mesh has 13,689 points. The directions' energies are summed on it by tetrahedra, which have no smearing but converge more slowly with the k-mesh. The density, the spin and orbital moments and the elements' shares have a Gaussian smearing of 0.1 eV. The PAW data and the cutoff, of 561 eV, are the defaults of the DFT code."]}, "run_times": {"this_property": ["r²SCAN single point (12 atoms, 507 k-points, spin-polarised): 18 s on 4 vCPUs (Intel Xeon).", "NumPy and SciPy, dipolar sum over the spin density: 6 s on 4 vCPUs (Intel Xeon).", "r²SCAN single point with force-theorem magnetic anisotropy, continued from the converged state, 2 runs (12 atoms, 507 k-points, spin-polarised): 2.8 min (4,056-point k-mesh for the non-self-consistent bands) and 5.6 min (13,689-point k-mesh for the non-self-consistent bands) on 4 vCPUs (Intel Xeon).", "Together these used 35 vCPU-minutes."]}}